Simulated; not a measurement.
{"formula": "TiNiIn", "space_group": "P-62m", "property": "magnetic ground state among collinear orders", "method": {"name": "r²SCAN", "program": "dft", "known_error": "On metals of V to Ni other than oxides and halides in our tests, it told rightly whether a magnet has a net moment or is an antiferromagnet in 82 of 96, made strong magnets' net moments 14% too large on average, and gave moments to 13 of 22 that have no magnetic order. Its competing phases and elements may have used any of our builds. Put on one zero, their energies agreed within 0.13 meV per atom in nine of ten, but about one magnetic run in fifty ended in another state."}, "notes": ["The moments are spins alone, and a site's is that within a sphere whose radius is about 0.4 of its atom's shortest bond.", "A label such as Ni2 counts that element's sites, in the structure's order.", "The polarisation is averaged over about 0.1 eV.", "Moments that are too large can reverse the polarisation's sign, as they do in iron.", "In our tests r²SCAN made most magnetic metals' net moments too large, a few by over half. A weak moment can be several times too large, and even a large one may not be real."], "caution": "Some of these results are doubtful; see the notes after them.", "values": {"magnetic_order": "ferromagnetic", "kind_of_order_is_decided_in_this_method": false, "net_moment_μB_per_formula_unit": 0.64, "magnetisation_T": 0.16, "site_moments_μB": {"Ti": 0.34, "Ni2": 0.35}, "spin_polarisation_at_fermi_level_percent": 39, "list_of_orders": [{"order": "parallel spins", "energy_meV_per_magnetic_atom": 0}, {"order": "spins opposed in 2/3 of the Ti–Ti pairs at 3.90 Å and 2/3 at 7.27 Å (0.1 μB on Ni)", "energy_meV_per_magnetic_atom": 0.9}, {"order": "spins opposed in 2/3 of the Ti–Ti pairs at 3.90 Å and none at 7.27 Å (0.1 μB on Ni)", "energy_meV_per_magnetic_atom": 2.1}, {"order": "no moments", "energy_meV_per_magnetic_atom": 29}]}, "structure": {"cell": {"a": 7.275, "c": 3.096}, "sites": [["Ti", "3f", 0.3889, 0, 0], ["Ni", "1a", 0, 0, 0], ["Ni", "2d", "1/3", "2/3", 0.5], ["In", "3g", 0.7205, 0, 0.5]], "relaxed_in": "r²SCAN", "starting_structure": "a calculated one from the Alexandria database"}, "ground_state": {"method": "r²SCAN", "program": "dft", "energy_above_hull_meV_per_atom": 75}, "notes_on_the_results": {"notes": ["By their coarse meshes of k-points, the list's energies can be several meV off.", "The magnetic order is undecided, since the lowest states are too close to rank with confidence. One of them has opposed spins and no net moment, and the values are for another.", "This is the lowest state found from 11 collinear starts. The list's distances and energies, per magnetic atom, are from rougher runs with fewer k-points, on the structure relaxed from parallel spins. With the two compared states relaxed and with the full k-points, the best other state lies 3.0 meV per magnetic atom higher. The atoms that count as magnetic here are all of the Ti and 2/3 of the Ni."]}}